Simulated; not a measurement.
{"material": "amorphous Ta₄₀Zr₄₀Ge₂₀ oxide", "nominal_atomic_percent": {"Ge": 6.25, "O": 68.75, "Ta": 12.5, "Zr": 12.5}, "how_its_cells_were_made": "The learned potential PET-MAD-S 1.6 cooled 6 melts of about 96 atoms (starting temperature 3900 to 4500 K) at 85 to 98 K/ps, with its pressure corrected to DFT's, to 45% of their starting temperature, and then to 300 K in a few ps. VASP, in r²SCAN+rVV10 without spin, then relaxed each glass's atoms and volume at 0 K. Springs kept the hot anions from pairing. So fast a quench leaves more disorder than a real glass has, and the composition may really crystallise or unmix.", "cell": "Number 6 of 6. One cell's values scatter about the glass's.", "atoms_in_the_cell": {"Ge": 6, "O": 66, "Ta": 12, "Zr": 12}, "structure": {"method": "A learned potential's quench, last relaxed in r²SCAN+rVV10 by our DFT code.", "cubic_cell_side_angstrom": 10.627, "positions_angstrom": {"Ge": [[2.54, 3.89, 4.82], [7.4, 1.74, 3.42], [9.6, 9.43, 9.87], [4.05, 7.32, 2.6], [6.28, 1.33, 0.46], [1.54, 4.6, 9.02]], "O": [[2.0, 0.33, 0.0], [2.04, 9.74, 7.99], [1.48, 5.28, 1.13], [1.25, 2.94, 5.54], [7.16, 6.34, 10.35], [4.45, 0.61, 9.56], [2.33, 7.45, 2.3], [2.72, 8.25, 10.37], [4.92, 8.35, 1.52], [6.83, 9.56, 5.04], [9.95, 2.83, 3.71], [5.57, 2.7, 10.25], [7.57, 6.99, 5.41], [5.28, 3.79, 7.97], [1.21, 0.3, 6.01], [2.91, 10.29, 2.17], [3.56, 0.06, 4.88], [0.22, 2.2, 1.34], [7.23, 0.73, 9.76], [2.31, 1.66, 7.97], [8.58, 7.23, 7.93], [3.05, 5.34, 5.64], [0.53, 9.04, 1.68], [5.92, 6.18, 8.3], [5.24, 0.46, 1.53], [1.64, 6.26, 9.59], [7.15, 9.29, 7.64], [4.51, 9.67, 7.17], [10.11, 2.21, 8.96], [4.36, 4.81, 10.36], [8.55, 0.91, 4.44], [2.96, 4.36, 7.97], [5.59, 9.0, 9.5], [6.9, 1.1, 6.99], [6.85, 6.24, 3.07], [0.03, 7.15, 4.25], [9.63, 10.03, 8.18], [0.31, 8.28, 9.8], [3.57, 7.09, 7.66], [8.21, 8.49, 2.89], [6.89, 4.3, 0.94], [2.18, 3.41, 10.17], [1.72, 1.5, 3.3], [10.59, 10.5, 3.45], [3.93, 2.8, 4.74], [9.78, 1.6, 6.51], [5.62, 4.88, 5.7], [7.91, 3.73, 9.07], [10.04, 6.88, 1.49], [7.62, 3.42, 6.19], [7.67, 1.66, 1.63], [4.26, 5.59, 2.31], [9.11, 5.12, 3.23], [3.75, 2.72, 1.79], [6.92, 3.38, 3.78], [0.85, 7.35, 7.17], [9.37, 5.13, 6.02], [9.51, 9.03, 5.33], [4.56, 1.54, 7.18], [9.46, 4.22, 0.76], [0.1, 4.62, 8.14], [2.01, 4.27, 3.2], [9.92, 0.21, 0.27], [8.16, 8.62, 10.3], [5.85, 1.21, 4.12], [4.78, 7.73, 4.14]], "Ta": [[3.25, 4.41, 1.29], [7.07, 7.73, 8.93], [6.69, 8.0, 4.09], [3.15, 0.25, 6.64], [1.15, 7.24, 0.79], [5.8, 10.6, 8.24], [1.1, 0.38, 1.62], [2.08, 7.89, 8.44], [0.2, 1.49, 4.64], [10.04, 8.6, 3.32], [4.4, 5.41, 7.07], [6.31, 4.61, 9.79]], "Zr": [[9.76, 7.1, 6.25], [0.51, 0.77, 7.92], [7.71, 4.99, 4.75], [8.1, 5.82, 1.54], [3.83, 2.64, 9.02], [8.28, 10.39, 6.23], [0.06, 4.16, 2.39], [3.92, 9.75, 0.36], [9.22, 2.3, 0.09], [3.91, 1.16, 3.21], [9.19, 3.5, 7.46], [5.8, 2.66, 5.82]]}}, "density": {"method": "The volume that VASP's r²SCAN+rVV10 gave after the learned potential's quench.", "known_error": "It was 4% from the measured density (root mean square) in 45 oxide glasses and dense films.", "g_per_cm3": 6.58}, "thermal_conductivity": {"method": "Calculated by the harmonic theory of Allen and Feldman, in r²SCAN+rVV10 without spin, by our plane-wave PAW DFT code. That relaxed the cell's atoms again at its volume, to 0.003 eV/Å, and found its force constants by perturbation theory, at 500 eV and Γ. They were interpolated to 4×4×4 wavevectors, with the long-ranged forces of the Born charges. A mode's diffusivity sums its couplings to the others by the heat flux, and we gave that sum's delta function a Gaussian's standard deviation of 1.2 meV, which is four spacings of the lower half of the modes. The modes have Bose–Einstein statistics, and the structure is frozen at every temperature. Anharmonicity, the long free paths of sound waves, any electrons' heat and a film's interfaces are left out.", "known_error": "It usually reads low, and it failed its check on films. For about 55 bulk oxide glasses at room temperature, it gave a median 0.8 of the measured value, and 0.65 to 1.1 for eight in ten. About a quarter of those were measured as diffusivities, which we multiplied by our own heat capacities. For 19 oxide and nitride films the median was 0.8 too, but that range was 0.5 to 1.6, and it predicted the changes between one laboratory's films no better than assuming none. In–Zn and In–Ga–Zn oxides read 0.45 to 0.75, and no oxide of Hf or Zr could be checked. Other temperatures are nearly unchecked, and the cold values can be much lower still, as Si₃N₄'s was at 100 K.", "cautions": ["Some of these results are doubtful; see the notes after them."], "at_300_k_w_per_m_k": 0.843, "along_x_y_and_z_at_300_k_w_per_m_k": [0.862, 0.845, 0.821], "by_temperature_w_per_m_k": {"100 K": 0.413, "150 K": 0.576, "200 K": 0.694, "250 K": 0.78, "300 K": 0.843, "400 K": 0.923, "500 K": 0.969, "600 K": 0.997}, "notes_on_the_results": {"cautions": ["In this cell, some interpolated modes away from Γ are imaginary, and are left out."]}}, "dielectric_response": {"method": "Perturbation theory in r²SCAN+rVV10 by our DFT code, on a shifted 2×2×2 mesh, with the ions' part from the harmonic modes at Γ. One soft mode can dominate that part in a cell.", "known_error": "These weren't themselves checked against measurements. In 356 oxide cells both constants were a median 2% above those of a method in VASP, whose static constant erred by about 25% against measured oxides. That one was 1.6 to 1.8 times too high for five of nine films with much La or Zr, and only 0.4 to 0.6 of the four highest measured constants, those of Nb₂O₅, SrTa₂O₆, LaLuO₃ and a bismuth borate.", "electronic_dielectric_constant": 4.43, "static_dielectric_constant": 24.5, "mean_born_charges_e": {"Ge": 3.74, "O": -2.4, "Ta": 5.94, "Zr": 5.37}}, "run_times": ["r²SCAN+rVV10 relaxation, perturbation theory with a field and Allen–Feldman sums in our DFT code (96 atoms): 470 s on 16 vCPUs (AMD EPYC)."]}